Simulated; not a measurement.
{"formula": "Cs2TlLaF6", "space_group": "P2_1/c", "property": "electric field gradients and quadrupole couplings", "method": {"name": "r²SCAN", "program": "dft", "known_error": "In our tests on 74 crystals, 83 quadrupole couplings of various elements lay typically 10% from the measured ones, and within 25% four times in five, though small ones can be far off."}, "notes": ["The gradients are for atoms at rest. Vzz is the tensor's principal value of largest size. A coupling is the size of eQVzz/h, for the isotope's tabulated quadrupole moment Q (Stone, IAEA, INDC(NDS)-0833, 2021). A site's number counts its element's sites in the structure's order.", "Spin–orbit coupling is left out, which can move the gradients at and beside Tl. In our tests it moved some heavy elements' by next to nothing, and Bi's in Bi₂Se₃ by over half.", "We haven't compared a gradient at Tl with measurement, so the known error doesn't cover it.", "The remaining notes are on the crystal's structure and ground state.", "Without spin–orbit coupling, the gap in r²SCAN of a halide of Tl or Pb is typically about 10% too narrow.", "With spin–orbit coupling a gap in r²SCAN is usually too narrow, so it needn't be nearer the real one than the gap without."], "caution": "Some of these results are doubtful; see the notes after them.", "values": {"sites": {"Cs": {"Vzz_1e21_V_per_m2": -4.46, "asymmetry": 0.37, "isotope": "133Cs", "quadrupole_coupling_size_MHz": 0.37, "highest_NQR_line_MHz": 0.078}, "Tl": {"Vzz_1e21_V_per_m2": -2.16, "asymmetry": 0.79}, "La": {"Vzz_1e21_V_per_m2": 2.59, "asymmetry": 0.18, "Vzz_axis": "at 52° to its shortest bond (to F)", "isotope": "139La", "quadrupole_coupling_size_MHz": 12.9, "highest_NQR_line_MHz": 2.75}, "F1": {"Vzz_1e21_V_per_m2": -0.51, "asymmetry": 0.97}, "F2": {"Vzz_1e21_V_per_m2": 0.6, "asymmetry": 0.91}, "F3": {"Vzz_1e21_V_per_m2": 0.67, "asymmetry": 0.1}}}, "structure": {"cell": {"a": 6.919, "b": 7.048, "c": 11.949, "beta": 125.06}, "sites": [["Cs", "4e", 0.2372, 0.039, 0.7488], ["Tl", "2a", 0, 0, 0], ["La", "2d", 0.5, 0, 0.5], ["F", "4e", 0.1914, 0.1912, 0.4592], ["F", "4e", 0.2588, 0.7359, 0.4473], ["F", "4e", 0.3591, 0.0365, 0.2714]], "relaxed_in": "r²SCAN", "starting_structure": "a calculated one from the Alexandria database"}, "ground_state": {"method": "r²SCAN", "program": "dft", "energy_above_hull_meV_per_atom": 47, "magnetic_order": "none"}, "notes_on_the_results": {"notes": ["Where the asymmetry is near 1, Vzz's sign and axis say little."]}, "run_times": {"this_property": ["r²SCAN single point with electric field gradients (20 atoms, 90 k-points): 18 s on 16 vCPUs (Intel Xeon)."]}}